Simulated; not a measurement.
{"material": "TiAl(101) on AlF₃(11−20) (rhombohedral trifluoride structure)", "family": "metal films on oxides and halides", "design": {"metal": "TiAl(101)", "substrate": "AlF3(11-20)"}, "interface": "TiAl(101) on AlF₃(11−20) (rhombohedral trifluoride structure)", "metal_structure": "L1₀", "model": "A clean film on a clean face, at 0 K. It is strained to a common cell with at least six of its atoms to a layer, and never to a smaller one or a multiple of that, even where the two lattices match, so it usually meets the face at many different sites. The work of adhesion is the work to part them, or twice the metal's surface energy if that is less. The contact angle follows from it by the Young–Dupré equation.", "method": "r²SCAN+rVV10 with PAW at 450 eV, in the DFT code. The learned potential PET-MAD searched for the face's reconstruction and the film's placing, and DFT relaxed the lowest that it found, with the ceramic's lower half held and the film's outer layers rigid. There is no dipole correction. Each material's crystal and surface energy, and an insulator's band edges, were calculated once beforehand, and aren't among this design's timed runs.", "check_against_measurements": {"summary": "The work of adhesion was compared with published wetting, mostly read at second hand (Harding 1970, Ogino 1973, Li 1992, Gladkikh 2015, and others). Nearly all is of liquid drops, whose works were divided by 0.78, the median ratio of the liquids' measured tensions to the calculated surface energies. On 46 pairs, changes were 0.73 J/m² off, against 0.84 for predicting none, but changes of substrate alone were no better than predicting none, and Fe, Co and Ni on silica came out about 1 J/m² too low. So the least change is supported only for a change of metal. A single contact angle, fitted to all pairs, does better, at 0.60. Pairs that reacted in the laboratory were left out, though some are allowed here, such as Ti on MgO. The angle was not scored, and the height and the barrier are unchecked. Three pairs that were found later, on Y₂O₃ and BaTiO₃, were missed by 0.4 to 0.6 J/m², and leave those figures nearly as they are. Only 16 of the listed crystals were compared, so the rest are unchecked, as are films of Sb, Bi and compounds.", "properties": {"work of adhesion": {"bar": "missed, with an error in a change of 0.73 J/m² where at most 0.45 was allowed, and 73% of signs right where 80% were needed", "least_change_taken_as_resolved": "0.8 J/m²"}}, "failed": {"a work of adhesion's change between two substrates": "an error in a change of 0.68 J/m², against a bar of 0.45 and 0.60 for predicting no change"}}, "warnings": ["The film is perfectly ordered, and none of its elements is let gather at a face. Its contact angle is only formal."], "work_of_adhesion_J_per_m2": 0.8, "work_to_part_J_per_m2": 0.8, "work_to_part_before_sides_relax_J_per_m2": 1.9, "work_to_part_by_PET_MAD_J_per_m2": 0.68, "given_back_as_sides_relax_J_per_m2": {"film": 0.09, "ceramic": 1.02}, "contact_angle_degrees": 127, "metal_surface_energy_J_per_m2": 2.05, "ceramic_surface_energy_mean_of_both_faces_J_per_m2": 1.27, "first_layer_above_highest_ceramic_atom_angstrom": 1.65, "first_layer_to_nearest_ceramic_atom": {"Al–F": {"least_angstrom": 2.71, "mean_angstrom": 2.96, "film_atoms": 5, "film_atoms_near_the_least": 3, "near_means_within_angstrom": 0.35}, "Al–Al": {"least_angstrom": 3.0, "mean_angstrom": 3.23, "film_atoms": 5, "film_atoms_near_the_least": 4, "near_means_within_angstrom": 0.35}, "Ti–F": {"least_angstrom": 1.98, "mean_angstrom": 2.12, "film_atoms": 5, "film_atoms_near_the_least": 5, "near_means_within_angstrom": 0.35}, "Ti–Al": {"least_angstrom": 3.01, "mean_angstrom": 3.08, "film_atoms": 5, "film_atoms_near_the_least": 5, "near_means_within_angstrom": 0.35}}, "in_the_top_angstrom_of_a_cell_of_the_bare_face": "3 F", "area_angstrom2": 69.3, "film_principal_strains": [0.032, -0.0304], "angle_as_laid_between_film_shortest_in_plane_bond_and_face_shortest_repeat_degrees": 86.7, "k_mesh": [5, 2, 1], "electron_barrier_with_HSE06_edges_eV": 2.75, "ceramic_HSE06_gap_on_its_mesh_eV": 10.71, "barrier_range_over_the_middle_atoms_eV": 0.39, "barrier_definition": "The bulk's HSE06 conduction edge, lined up on the electrostatic potential at the slab's middle atoms, less the slab's r²SCAN+rVV10 Fermi level. The range is the span of those atoms' line-ups. That span is between single sites of a thin, relaxed slab, and isn't the mean's error. In 173 test designs the innermost atoms alone moved the mean by at most about 0.25 eV.", "bulk_HSE06_and_r2SCAN_edges_seconds_on_16_CPUs": 45, "crystals": ["AlF₃ is indexed in R-3c, with a = 4.802 Å, c = 12.491 Å, as DFT relaxed it. It started from the Crystallography Open Database's entry 1000467, which PET-MAD relaxed first.", "TiAl is indexed in P4/mmm, with a = 2.806 Å, c = 4.057 Å, as DFT relaxed it. It started from the Materials Project's entry mp-1953, which PET-MAD relaxed first."], "structure_relaxed_by_PET_MAD": {"cell_angstrom": [[0.284, 4.994, 0.0], [-13.867, 0.0, 0.0], [0.0, 0.0, 29.78]], "elements": ["F", "F", "F", "F", "F", "F", "Al", "Al", "Al", "Al", "F", "F", "F", "F", "F", "F", "F", "F", "F", "F", "F", "F", "Al", "Al", "Al", "Al", "F", "F", "F", "F", "F", "F", "F", "F", "F", "F", "F", "F", "Al", "Al", "Al", "Al", "F", "F", "F", "F", "F", "F", "F", "F", "F", "F", "F", "F", "Al", "Al", "Al", "Al", "F", "F", "F", "F", "F", "F", "Ti", "Ti", "Ti", "Ti", "Ti", "Al", "Al", "Al", "Al", "Al", "Ti", "Ti", "Ti", "Ti", "Ti", "Al", "Al", "Al", "Al", "Al", "Ti", "Ti", "Ti", "Ti", "Ti", "Al", "Al", "Al", "Al", "Al", "Ti", "Ti", "Ti", "Ti", "Ti", "Al", "Al", "Al", "Al", "Al"], "positions_angstrom": [[-3.936, 0.872, 5.5], [-10.87, 0.872, 5.5], [-6.182, 4.122, 5.5], [-13.116, 4.122, 5.5], [-1.734, 0.0, 6.392], [-8.668, 0.0, 6.392], [-13.571, 4.937, 6.85], [-6.637, 4.937, 6.85], [-3.481, 0.057, 6.85], [-10.415, 0.057, 6.85], [-4.917, 4.994, 7.476], [-11.851, 4.994, 7.476], [-0.208, 1.531, 7.646], [-7.142, 1.531, 7.646], [-2.976, 3.464, 7.646], [-9.909, 3.464, 7.646], [-0.15, 3.963, 8.249], [-7.084, 3.963, 8.249], [-3.035, 1.031, 8.248], [-9.968, 1.031, 8.248], [-5.059, 2.497, 8.707], [-11.992, 2.497, 8.707], [-3.332, 2.525, 9.167], [-10.266, 2.525, 9.167], [-13.719, 2.47, 9.167], [-6.786, 2.47, 9.167], [-1.592, 2.497, 9.636], [-8.526, 2.497, 9.636], [-6.526, 0.996, 10.129], [-13.46, 0.996, 10.129], [-3.591, 3.998, 10.129], [-10.524, 3.998, 10.129], [-3.731, 1.531, 10.676], [-10.662, 1.527, 10.677], [-6.412, 3.465, 10.659], [-13.335, 3.457, 10.645], [-1.468, 5.013, 11.117], [-8.388, 5.024, 11.151], [-13.585, 4.985, 11.516], [-6.641, 4.997, 11.546], [-3.484, 0.0, 11.567], [-10.419, -0.005, 11.565], [-5.205, -0.042, 12.071], [-12.148, -0.048, 12.064], [-0.221, 1.471, 12.552], [-7.1, 1.485, 12.623], [-2.944, 3.477, 12.6], [-9.886, 3.452, 12.548], [-0.174, 4.04, 12.983], [-7.066, 4.055, 13.045], [-3.127, 0.922, 13.122], [-10.03, 0.887, 13.128], [-5.058, 2.391, 13.736], [-12.011, 2.276, 13.582], [-3.273, 2.454, 14.012], [-10.246, 2.44, 13.951], [-13.736, 2.587, 13.876], [-6.812, 2.609, 13.976], [-1.527, 2.275, 14.422], [-8.51, 2.367, 14.425], [-3.429, 3.628, 15.285], [-10.587, 3.617, 15.152], [-6.538, 3.462, 15.477], [-13.383, 3.451, 15.306], [-2.099, 8.505, 17.315], [-4.838, 8.494, 17.287], [-7.556, 8.493, 17.357], [-10.344, 8.518, 17.258], [-13.15, 8.521, 17.333], [-0.802, 5.999, 17.389], [-3.58, 6.017, 17.363], [-6.324, 5.985, 17.428], [-9.095, 5.998, 17.334], [-11.877, 6.013, 17.367], [-2.159, 5.037, 19.67], [-4.925, 5.023, 19.672], [-7.704, 5.034, 19.677], [-10.474, 5.035, 19.665], [-13.248, 5.052, 19.686], [-0.636, 7.554, 19.633], [-3.408, 7.543, 19.622], [-6.166, 7.548, 19.636], [-8.952, 7.54, 19.618], [-11.717, 7.548, 19.623], [-2.01, 6.652, 21.972], [-4.783, 6.652, 21.972], [-7.557, 6.652, 21.972], [-10.33, 6.652, 21.972], [-13.104, 6.652, 21.972], [-0.481, 9.149, 21.972], [-3.255, 9.149, 21.972], [-6.028, 9.149, 21.972], [-8.802, 9.149, 21.972], [-11.575, 9.149, 21.972], [-1.918, 8.268, 24.28], [-4.692, 8.268, 24.28], [-7.465, 8.268, 24.28], [-10.239, 8.268, 24.28], [-13.012, 8.268, 24.28], [-0.673, 5.771, 24.28], [-3.447, 5.771, 24.28], [-6.22, 5.771, 24.28], [-8.994, 5.771, 24.28], [-11.767, 5.771, 24.28]]}, "structure_relaxed_by_DFT": {"cell_angstrom": [[0.284, 4.994, 0.0], [-13.867, 0.0, 0.0], [0.0, 0.0, 29.78]], "elements": ["F", "F", "F", "F", "F", "F", "Al", "Al", "Al", "Al", "F", "F", "F", "F", "F", "F", "F", "F", "F", "F", "F", "F", "Al", "Al", "Al", "Al", "F", "F", "F", "F", "F", "F", "F", "F", "F", "F", "F", "F", "Al", "Al", "Al", "Al", "F", "F", "F", "F", "F", "F", "F", "F", "F", "F", "F", "F", "Al", "Al", "Al", "Al", "F", "F", "F", "F", "F", "F", "Ti", "Ti", "Ti", "Ti", "Ti", "Al", "Al", "Al", "Al", "Al", "Ti", "Ti", "Ti", "Ti", "Ti", "Al", "Al", "Al", "Al", "Al", "Ti", "Ti", "Ti", "Ti", "Ti", "Al", "Al", "Al", "Al", "Al", "Ti", "Ti", "Ti", "Ti", "Ti", "Al", "Al", "Al", "Al", "Al"], "positions_angstrom": [[-3.936, 0.872, 5.5], [-10.87, 0.872, 5.5], [-6.182, 4.122, 5.5], [-13.116, 4.122, 5.5], [-1.734, 0.0, 6.392], [-8.668, 0.0, 6.392], [-13.571, 4.937, 6.85], [-6.637, 4.937, 6.85], [-3.481, 0.057, 6.85], [-10.415, 0.057, 6.85], [-4.917, 4.994, 7.476], [-11.851, 4.994, 7.476], [-0.208, 1.531, 7.646], [-7.142, 1.531, 7.646], [-2.976, 3.464, 7.646], [-9.909, 3.464, 7.646], [-0.15, 3.963, 8.249], [-7.084, 3.963, 8.249], [-3.035, 1.031, 8.248], [-9.968, 1.031, 8.248], [-5.059, 2.497, 8.707], [-11.992, 2.497, 8.707], [-3.332, 2.525, 9.167], [-10.266, 2.525, 9.167], [-13.719, 2.47, 9.167], [-6.786, 2.47, 9.167], [-1.592, 2.497, 9.636], [-8.526, 2.497, 9.636], [-6.526, 0.996, 10.129], [-13.46, 0.996, 10.129], [-3.591, 3.998, 10.129], [-10.524, 3.998, 10.129], [-3.714, 1.513, 10.634], [-10.651, 1.503, 10.634], [-6.35, 3.502, 10.554], [-13.26, 3.516, 10.522], [-1.452, 5.022, 11.094], [-8.38, 5.004, 11.105], [-13.579, 4.94, 11.566], [-6.642, 4.953, 11.577], [-3.467, 0.007, 11.59], [-10.4, -0.004, 11.59], [-5.198, 0.025, 12.045], [-12.138, -0.009, 12.051], [-0.296, 1.2, 12.849], [-7.213, 1.271, 12.808], [-3.023, 3.474, 12.521], [-9.947, 3.437, 12.472], [-0.155, 3.677, 12.718], [-7.013, 3.767, 12.82], [-3.047, 0.968, 13.09], [-9.953, 0.952, 13.086], [-5.078, 2.352, 13.543], [-12.016, 2.232, 13.554], [-3.372, 2.475, 14.012], [-10.281, 2.479, 13.978], [-13.727, 2.509, 14.028], [-6.779, 2.5, 14.083], [-1.636, 2.771, 14.398], [-8.539, 2.814, 14.373], [-3.702, 3.99, 14.956], [-10.702, 3.964, 14.817], [-6.428, 3.997, 15.123], [-13.31, 3.978, 14.926], [-2.09, 8.488, 16.67], [-4.812, 8.502, 16.732], [-7.586, 8.503, 16.725], [-10.389, 8.523, 16.796], [-13.166, 8.509, 16.847], [-0.701, 6.102, 16.827], [-3.473, 6.139, 16.774], [-6.299, 6.147, 16.761], [-9.12, 6.088, 16.775], [-11.844, 6.16, 16.839], [-2.116, 5.113, 19.016], [-4.885, 5.153, 18.961], [-7.653, 5.137, 19.003], [-10.429, 5.157, 19.061], [-13.197, 5.173, 19.069], [-0.629, 7.634, 19.054], [-3.366, 7.643, 19.015], [-6.144, 7.65, 19.016], [-8.912, 7.638, 19.027], [-11.694, 7.651, 19.083], [-1.955, 6.74, 21.339], [-4.729, 6.74, 21.339], [-7.502, 6.74, 21.339], [-10.276, 6.74, 21.339], [-13.049, 6.74, 21.339], [-0.426, 9.237, 21.339], [-3.2, 9.237, 21.339], [-5.974, 9.237, 21.339], [-8.747, 9.237, 21.339], [-11.52, 9.237, 21.339], [-1.863, 8.356, 23.647], [-4.637, 8.356, 23.647], [-7.41, 8.356, 23.647], [-10.184, 8.356, 23.647], [-12.957, 8.356, 23.647], [-0.618, 5.859, 23.647], [-3.392, 5.859, 23.647], [-6.165, 5.859, 23.647], [-8.939, 5.859, 23.647], [-11.712, 5.859, 23.647]]}, "run_times": ["search of a film's placings with PET-MAD (104 atoms): 82 s on 16 vCPUs (AMD EPYC).", "r²SCAN+rVV10 relaxation of a slab, 6 runs (40 to 104 atoms): 28 to 1,646 s each on 16 vCPUs (AMD EPYC, Intel Xeon).", "r²SCAN+rVV10 levels of a slab (104 atoms): 96 s on 16 vCPUs (Intel Xeon)."]}